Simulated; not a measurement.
{"formula": "CaTaAsO6", "space_group": "P-31c", "property": "lattice thermal conductivity", "of": {"temperature_K": 300}, "method": {"name": "the phonons' Boltzmann equation with three-phonon, four-phonon and isotope scattering, and wave-like tunnelling between branches, on forces from r²SCAN", "program": "The DFT code, phono3py 4.13 and FourPhonon 1.3, with our own scripts for the force constants", "known_error": "In our test of r²SCAN near 300 K on 44 crystals that are bonded in three dimensions, it lay typically 13% above single crystals' measured values and 50% above polycrystals', and one in ten was off by a factor of 2."}, "notes": ["The crystal is taken as perfectly ordered, and any mixing of its elements on one kind of site, as in a solid solution, would usually lower the conductivity, and greatly if their masses differ widely.", "The conductivity is a mean over directions, for the perfect lattice as it is at 0 K, whether or not that survives to this temperature.", "The force constants were fitted to the forces in 78 randomly displaced supercells, with Born charges found by perturbation theory with r²SCAN.", "The strongest bonds set the cubic forces' share, which says little of a loosely held atom.", "The carriers' medians are weighted by the heat that each mode carries, and that of the free path needn't be the product of the other two. These medians follow whichever modes still carry the heat, so more scattering can raise them.", "The carriers' speed along a direction is only its part that way, and the figures that name no direction are of the mean.", "Branches are counted from the lowest at each wavevector.", "The phonons' mesh has 405 wavevectors, and a listed mode's share of the heat is that of all its equivalent wavevectors together. The modes nearest Γ also stand for the longer waves that the mesh misses, so their shares, and those of the lowest frequencies, depend on the mesh.", "Tunnelling between branches is in the conductivity, and is left out of the shares of the heat and of the medians.", "Wavevectors q are in the reciprocal axes of the conventional cell.", "The values leave out spin–orbit coupling.", "The remaining notes are on the crystal's structure and ground state.", "In a wide-gap oxide of Ti, V, Nb, Ta, Mo or W, the gap in r²SCAN is typically 0 to 15% below the measured edge of absorption, by our tests."], "caution": "Some of these results are doubtful; see the notes after them.", "structure": {"cell": {"a": 5.094, "c": 9.964}, "sites": [["Ca", "2b", 0, 0, 0], ["Ta", "2c", "1/3", "2/3", 0.25], ["As", "2d", "2/3", "1/3", 0.25], ["O", "12i", 0.0217, 0.3859, 0.6452]], "relaxed_in": "r²SCAN", "starting_structure": "a calculated one from the Alexandria database"}, "values": {"conductivity_W_per_m_K": 5.8, "conductivity_by_axis_W_per_m_K": {"a": 7.0, "b": 7.0, "c": 3.5}, "isotopically_pure_conductivity_W_per_m_K": 5.8, "conductivity_in_100_nm_grains_W_per_m_K": 4.0, "conductivity_by_axis_within_one_100_nm_grain_W_per_m_K": {"a": 4.8, "b": 4.8, "c": 2.3}, "frequency_below_which_heat_is_carried_in_100_nm_grains_cm-1": {"50%": 79, "90%": 203}, "percent_of_heat_by_the_lowest_three_branches_in_100_nm_grains": 49, "lattice_thermal_diffusivity_mm2_per_s": 2.4, "isochoric_heat_capacity_MJ_per_m3_K": 2.43, "heat_carriers": {"median_free_path_nm": 28, "median_speed_km_per_s": 2.9, "median_lifetime_ps": 10, "percent_of_heat_capacity_that_carries_half_the_heat": 0.98}, "heat_carriers_along_the_best_direction": {"median_speed_km_per_s": 2.2, "median_lifetime_ps": 9.6, "percent_of_heat_capacity_that_carries_half_the_heat": 0.61}, "heat_carriers_along_the_worst_direction": {"median_speed_km_per_s": 1.8, "median_lifetime_ps": 14, "percent_of_heat_capacity_that_carries_half_the_heat": 0.3}, "frequency_below_which_heat_is_carried_cm-1": {"50%": 63, "90%": 150}, "percent_of_heat_by_frequency_cm-1": {"0 to 25": 4, "25 to 50": 25, "50 to 75": 32, "75 to 100": 13, "100 to 125": 9, "125 to 150": 6, "150 to 175": 2, "175 to 200": 2, "200 to 225": 1, "225 to 250": 1, "over 250": 5}, "percent_of_heat_by_branch": {"1": 16, "2": 17, "3": 29, "4": 6, "5": 7, "6": 6, "7 to 54": 20}, "modes_that_carry_the_most_heat": [{"branch": 3, "at": "q = (1/9, 0, 0)", "equivalent_wavevectors": 6, "frequency_cm-1": 58, "speed_km_per_s": 6.7, "lifetime_ps": 26, "percent_of_heat": 11.2}, {"branch": 3, "at": "q = (1/9, 0, 1/5)", "equivalent_wavevectors": 12, "frequency_cm-1": 63, "speed_km_per_s": 5.7, "lifetime_ps": 13, "percent_of_heat": 6.5}, {"branch": 1, "at": "q = (1/9, 0, 1/5)", "equivalent_wavevectors": 12, "frequency_cm-1": 31, "speed_km_per_s": 2.9, "lifetime_ps": 40, "percent_of_heat": 5.1}, {"branch": 2, "at": "q = (1/9, 0, 1/5)", "equivalent_wavevectors": 12, "frequency_cm-1": 34, "speed_km_per_s": 3.4, "lifetime_ps": 26, "percent_of_heat": 4.6}, {"branch": 2, "at": "q = (1/9, 0, 0)", "equivalent_wavevectors": 6, "frequency_cm-1": 31, "speed_km_per_s": 3.5, "lifetime_ps": 27, "percent_of_heat": 3.3}, {"branch": 3, "at": "q = (0, 0, 1/5)", "equivalent_wavevectors": 2, "frequency_cm-1": 30, "speed_km_per_s": 4.3, "lifetime_ps": 66, "percent_of_heat": 3.2}, {"branch": 1, "at": "q = (1/9, 0, 0)", "equivalent_wavevectors": 6, "frequency_cm-1": 21, "speed_km_per_s": 2.4, "lifetime_ps": 51, "percent_of_heat": 2.8}, {"branch": 5, "at": "q = (1/9, 0, 2/5)", "equivalent_wavevectors": 12, "frequency_cm-1": 73, "speed_km_per_s": 4.3, "lifetime_ps": 9.6, "percent_of_heat": 2.2}], "heat_capacity_weighted_anharmonic_linewidth_percent_of_frequency": 1.9, "cubic_forces_at_classical_thermal_displacements_percent_of_harmonic": 13, "four_phonon_percent_of_heat_carrying_phonons_scattering": 5, "tunnelling_percent_of_conductivity": 5}, "ground_state": {"method": "r²SCAN", "program": "dft", "energy_above_hull_meV_per_atom": 76, "magnetic_order": "none"}, "notes_on_the_results": {"notes": ["The conductivity would be 5% higher without four-phonon scattering, and unchanged in the relaxation-time approximation.", "Our own correction for the longest sound waves, which phono3py's mesh samples poorly, gives 15% of the conductivity.", "The grains' walls are taken to scatter every phonon. The conductivity in grains includes 0.29 W/(m K) of tunnelling, which was calculated again with the walls' scattering added to the modes' widths. The values by axis within one grain include tunnelling.", "Tunnelling isn't calculated again for the mean values without four-phonon scattering and with one isotope of each element, but is held at 0.29 W/(m K).", "By the fitted force constants, the lowest optical mode at Γ is 67 cm⁻¹, moving the atoms mostly perpendicular to c, with 55% of its kinetic energy on Ta, 25% on O and 21% on As; and the lowest mode of the waves that double the cell, at M, is 33 cm⁻¹, with 72% of its kinetic energy on Ta, 16% on Ca and 10% on O. Under 40 cm⁻¹ the fit can be off by tens of cm⁻¹, and can hide a weak instability. A mode can be low because its atoms are heavy, so these shares needn't show which atom is held most loosely.", "A separate calculation of its harmonic spectrum, by frozen waves, found no imaginary mode at its own wavevectors."]}, "run_times": {"this_property": ["Drawing of randomly displaced supercells: 2 s on 4 vCPUs (AMD EPYC).", "r²SCAN single point, 76 runs: from 5 s (54 atoms, 2×2×2 k-mesh) to 61 s (90 atoms, 2×2×2 k-mesh) on 16 vCPUs, summing to 15 min.", "r²SCAN single point, 6 runs (54 atoms, 6 k-points): 25 to 30 s each on 4 vCPUs (Intel Xeon), summing to 2.7 min.", "r²SCAN DFPT permittivity and Born charges with their ground state (18 atoms, 48 k-points, further k-points of its own for the field's response): 11 s on 16 vCPUs (AMD EPYC).", "phono3py and FourPhonon, phonon Boltzmann transport with three-phonon scattering and randomly sampled four-phonon processes, after a fit of force constants to given forces (18 atoms, 405 three-phonon q-points): 4.3 min on 16 vCPUs (AMD EPYC).", "Together these used 5.5 vCPU-hours."]}}